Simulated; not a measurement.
{"formula": "Pb7V4O8F18", "space_group": "P2_1/c", "property": "relaxed structure and formation energy", "method": {"name": "r²SCAN", "program": "dft", "known_error": "On oxides and halides in our tests, it missed measured formation enthalpies by 0.07 eV per atom and volumes by 1% on average. Its competing phases and elements may have used any of our builds. Put on one zero, their energies agreed within 0.13 meV per atom in nine of ten, but about one magnetic run in fifty ended in another state."}, "notes": ["The values with spin–orbit coupling rest on a further run, with no atom moved. All the others leave it out. In our tests on four compounds of Pb, formation energies lay 0.12 eV per atom below measured enthalpies on average without the coupling, and 0.03 below with it.", "The hull is built from a list of measured and predicted phases of these elements, in the same method. Most of those were relaxed by a learned potential and then loosely by DFT, which in a few left the potential's cell as it was.", "In our tests the cohesive energies of 22 transition metals missed by 0.4 eV per atom on average, and a compound carries its elements' errors in proportion.", "Without spin–orbit coupling, which lowers free atoms of Tl, Pb, Bi and Po, the cohesive energy is too high.", "A label such as Pb1 counts that element's sites, in the structure's order.", "The formation energy is relative to fcc Pb, bcc V, O₂ molecules and F₂ molecules.", "Our list of phases has no other structure of this formula, so none was compared.", "In our tests on thirteen oxides of pentavalent V, the gap in r²SCAN was from 13% narrower than the measured one to 30% wider, and more often wider."], "values": {"formation_energy_eV_per_atom": -2.628, "energy_above_hull_meV_per_atom": 0, "cohesive_energy_eV_per_atom": 4.71, "band_gap_eV": 2.59, "gap_is_direct": false, "least_direct_gap_eV": 2.62, "density_g_per_cm3": 6.86, "volume_Å3_per_atom": 13.89, "magnetic_order": "none", "formation_energy_with_spin_orbit_eV_per_atom": -2.556, "band_gap_with_spin_orbit_eV": 2.58, "least_direct_gap_with_spin_orbit_eV": 2.61, "dimensions_of_bonding": 3, "is_polar": false, "nearest_neighbours_Å": {"V–O": 1.62, "V–F": 1.82, "Pb–F": 2.33}, "neighbours": {"Pb1": "12 F at 2.60 to 3.03 Å", "Pb2": "6 F at 2.38 to 2.71 Å and 2 O at 2.57 and 2.79 Å [1 more F at 3.07 Å]", "Pb3": "4 F at 2.34 to 2.53 Å and 3 O (1 at 2.70, 1 at 2.72 and 1 at 2.73 Å) [1 more O at 3.25 Å]", "Pb4": "7 F at 2.33 to 2.90 Å and 1 O at 2.82 Å [1 more O at 3.02 Å]", "V1": "3 O (1 at 1.64, 1 at 1.65 and 1 at 1.93 Å, the nearest two 103° apart) and 3 F (1 at 1.88, 1 at 2.12 and 1 at 2.16 Å) [VO₃F₃ octahedron, uneven bonds, angles 76 to 104°]", "V2": "2 O at 1.62 and 1.71 Å and 4 F at 1.82 to 2.17 Å [VO₂F₄ octahedron, uneven bonds, angles 75 to 103°]", "O1 and O3": "1 V at 1.64 to 1.65 Å and 2 Pb at 2.57 to 2.82 Å", "O2": "2 V at 1.71 and 1.93 Å (133° apart) and 1 Pb at 2.79 Å", "O4": "1 V at 1.62 Å and 1 Pb at 2.70 Å (V–O–Pb 138°)", "F1": "2 V at 2.12 and 2.17 Å (141° apart) and 1 Pb at 2.64 Å", "F2 and F8": "4 Pb at 2.38 to 2.70 Å", "F3": "1 V at 1.89 Å and 2 Pb at 2.68 and 2.75 Å", "F4": "1 V at 1.88 Å and 2 Pb at 2.52 and 3.03 Å", "F5 and F6": "1 V at 2.00 to 2.16 Å and 3 Pb at 2.46 to 2.89 Å", "F7": "1 V at 1.82 Å and 1 Pb at 2.90 Å (V–F–Pb 143°)", "F9": "3 Pb (1 at 2.33, 1 at 2.34 and 1 at 2.57 Å)"}, "shortest_distances_of_other_pairs_Å": {"V–V": 3.34, "Pb–V": 3.6, "Pb–Pb": 3.97}, "lowest_mixture_of_other_formulas": [{"formula": "Pb2VO2F5", "space_group": "P-1", "share_of_atoms": 0.934, "formation_energy_eV_per_atom": -2.626}, {"formula": "V2O5", "space_group": "P4/n", "share_of_atoms": 0.034, "formation_energy_eV_per_atom": -2.478, "structure_is_from": "our own calculations"}, {"formula": "PbV2O2F8", "space_group": "P-1", "share_of_atoms": 0.032, "formation_energy_eV_per_atom": -2.854, "structure_is_from": "the Materials Project"}], "energy_above_that_mixture_meV_per_atom": 0}, "measured": ["Measured at 100 K: a = 10.196 Å, b = 7.317 Å, c = 15.913 Å and β = 120.20° (Yeon et al., CrystEngComm, 2015; COD 7221864). The relaxed volume is 0.2% larger. In the measured cell, the relaxed fractional coordinates put every atom within 0.09 Å of its measured place.", "Measured: volume 13.87 Å³/atom (100 K, diffraction)."], "structure": {"cell": {"a": 10.207, "b": 7.326, "c": 15.872, "beta": 120.02}, "sites": [["Pb", "2a", 0, 0, 0], ["Pb", "4e", 0.0907, 0.0198, 0.6458], ["Pb", "4e", 0.3537, 0.6535, 0.0297], ["Pb", "4e", 0.471, 0.1738, 0.1837], ["V", "4e", 0.1997, 0.5076, 0.7706], ["V", "4e", 0.2395, 0.1393, 0.9054], ["O", "4e", 0.1416, 0.6018, 0.8396], ["O", "4e", 0.17, 0.2394, 0.2999], ["O", "4e", 0.3853, 0.5165, 0.839], ["O", "4e", 0.3989, 0.2384, 0.9768], ["F", "4e", 0.0277, 0.5107, 0.3433], ["F", "4e", 0.0886, 0.659, 0.0038], ["F", "4e", 0.1309, 0.2228, 0.4512], ["F", "4e", 0.1928, 0.6994, 0.6901], ["F", "4e", 0.2134, 0.1464, 0.1589], ["F", "4e", 0.2631, 0.5279, 0.5115], ["F", "4e", 0.3018, 0.5557, 0.3632], ["F", "4e", 0.3405, 0.0172, 0.6546], ["F", "4e", 0.4745, 0.6762, 0.6733]], "relaxed_in": "r²SCAN", "before_relaxation": {"source": "a measured one from the Crystallography Open Database", "space_group": "P2_1/c", "cell": {"a": 10.196, "b": 7.317, "c": 15.913, "beta": 120.2}, "sites": [["Pb", "2a", 0, 0, 0], ["Pb", "4e", 0.093, 0.0132, 0.644], ["Pb", "4e", 0.3525, 0.6537, 0.0308], ["Pb", "4e", 0.4728, 0.1624, 0.1828], ["V", "4e", 0.197, 0.5112, 0.7672], ["V", "4e", 0.238, 0.1351, 0.9056], ["O", "4e", 0.1403, 0.6073, 0.837], ["O", "4e", 0.1689, 0.2397, 0.3007], ["O", "4e", 0.3869, 0.5158, 0.8411], ["O", "4e", 0.3972, 0.2467, 0.9789], ["F", "4e", 0.0288, 0.511, 0.3437], ["F", "4e", 0.0923, 0.659, 0.0052], ["F", "4e", 0.1259, 0.2196, 0.4511], ["F", "4e", 0.1998, 0.7072, 0.6931], ["F", "4e", 0.2152, 0.1412, 0.1607], ["F", "4e", 0.266, 0.5274, 0.5134], ["F", "4e", 0.3075, 0.5515, 0.3638], ["F", "4e", 0.341, 0.019, 0.6547], ["F", "4e", 0.4738, 0.6822, 0.675]]}}, "notes_on_the_results": {"notes": ["DFT reaches this structure both by itself and after a learned potential has taken the relaxation's first steps. No distortion of lower symmetry was looked for, except any that an order of spins or orbitals brings, so the crystal may be unstable against one.", "Through its 0 to 3 O and 4 to 12 F, each Pb shares faces with 0 to 2 Pb and 0 to 4 V, edges with 5 to 7 Pb and 0 to 1 V, and corners with 0 to 1 Pb and 0 to 4 V. Through its 3 O and 3 F, V1 shares a face with 1 Pb, an edge with 1 Pb, and corners with 6 Pb and 2 V (V–O/F–V 133 to 141°). Through its 2 O and 4 F, V2 shares a face with 1 Pb, and corners with 6 Pb and 2 V (V–O/F–V 133 to 141°).", "The V₂O₅ in the mixture lies 12 meV per atom below a measured form, which is in space group Pmmn (COD 2020756).", "The relaxed crystal is itself among the listed phases, and the Materials Project or the COD lists a sample in its space group.", "No moments survive from a start with parallel spins.", "The band gap is indirect, from the zone-boundary point k = (0.5, 0.5, 0) to the zone-boundary point k = (0.5, 0, 0). The least direct gap lies at the zone-boundary point k = (0.5, 0, 0). Here k is in the reciprocal axes of the conventional cell."]}, "run_times": {"relaxation_and_ground_state": ["The learned potential PET-OMat, first guess at the structure, which DFT may not use (74 atoms): 22 s on 4 vCPUs (AMD EPYC).", "r²SCAN single point, 3 runs (74 atoms): from 18 s to 45 s (both of those: 12 k-points, spin-polarised) on 16 vCPUs, summing to 82 s.", "r²SCAN relaxation, 4 runs (74 atoms): from 26 s (50 k-points, 2 steps) to 36 s (12 k-points, 11 steps) on 16 vCPUs, summing to 2.0 min.", "r²SCAN single point with band energies, 2 runs (74 atoms, 12 k-points): 71 s (bands at 38 k-points) and 82 s (bands at 56 k-points) on 16 vCPUs (Intel Xeon).", "r²SCAN+SOC single point with band energies (74 atoms, 8 k-points, bands at 13 k-points): 2.1 min on 16 vCPUs (Intel Xeon).", "Together these used 2.2 vCPU-hours."]}}